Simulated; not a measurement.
{"formula": "TeO2", "space_group": "P4_12_12", "property": "the gap and the moments in HISS, a hybrid with two range separations", "method": {"name": "a middle-range hybrid, starting from the crystal as relaxed in r²SCAN", "program": "dft", "run_in": "HISS", "in_general": "HISS has exact exchange only at middle range (Lucero et al., 2012). Spin–orbit coupling and zero-point motion are left out. Allowing for those, in our tests it usually beat HSE06 in main-group semiconductors above 1.5 eV (tetrahedral ones mostly within 0.3), copper and silver halides, and wide-gap ionic crystals, though there it stays too narrow. Narrower gaps were too wide, and transition-metal oxides' by up to 3 eV. The DFT code gives the levels and the moments, and our own scripts find the band edges among them.", "caveats": ["The authors of HISS fitted its three parameters partly to the band gaps of a small set of solids, and this crystal may have been among them."]}, "notes": ["The DFT code calculated the crystal as relaxed in r²SCAN, with no atom moved, in HISS, which has exact exchange only at middle range, on PBE: at most 36%, where two electrons are 0.8 Å apart, and none where they meet or are far apart."], "structure": {"cell": {"a": 4.845, "c": 7.7}, "sites": [["Te", "4a", 0.0299, 0.0299, 0], ["O", "8b", 0.1392, 0.2618, 0.1841]], "relaxed_in": "r²SCAN", "starting_structure": "a measured one from the Crystallography Open Database"}, "values": {"band_gap_by_HISS_in_eV": 4.76, "excess_of_the_least_direct_gap_over_the_band_gap_by_HISS_in_eV": 0.05}, "notes_on_the_results": {"notes": ["Band gap (HISS): 4.76 eV, indirect, from a point near k = (0.33, 0, 0) to a point near k = (0.25, 0.25, 0). The least direct gap is 4.82 eV, at a point near k = (0.24, 0.24, 0). r²SCAN's own gap is 3.43 eV, and its least direct gap is 3.50 eV. Here k is in the reciprocal axes of the conventional cell."]}, "run_times": {"this_calculation": ["HISS single point with band energies (12 atoms, 32 k-points, bands at 2 k-points): 25 s on 16 vCPUs (AMD EPYC)."]}}